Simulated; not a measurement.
{"formula": "Ba3Cr2H12", "space_group": "P-3m1", "property": "relaxed structure and formation energy", "method": {"name": "r²SCAN", "program": "dft", "known_error": "On compounds other than oxides and halides in our tests, it missed measured formation enthalpies by 0.06 eV per atom and volumes by 1.6% on average. Its competing phases and elements may have used any of our builds. Put on one zero, their energies agreed within 0.13 meV per atom in nine of ten, but about one magnetic run in fifty ended in another state."}, "notes": ["A learned potential took the relaxation's first steps, and DFT finished it. No distortion of lower symmetry was looked for, except any that an order of spins or orbitals brings, so the crystal may be unstable against one.", "The hull is built from a list of measured and predicted phases of these elements, in the same method. Most of those were relaxed by a learned potential and then loosely by DFT, which in a few left the potential's cell as it was.", "In our tests the cohesive energies of 22 transition metals missed by 0.4 eV per atom on average, and a compound carries its elements' errors in proportion.", "The formation energy leaves out zero-point energy, which matters with so much hydrogen.", "A label such as Ba1 counts that element's sites, in the structure's order.", "The formation energy is relative to bcc Ba, antiferromagnetic bcc Cr and H₂ molecules.", "Our list of phases has no other structure of this formula, so none was compared.", "Its gap is called direct or indirect in the zone of the magnetic cell, which is twice as large as the crystal's primitive cell and folds its bands.", "r²SCAN can choose the wrong magnetic order, or give one to a crystal that really has none."], "caution": "Some of these results are doubtful; see the notes after them.", "structure": {"cell": {"a": 5.447, "c": 9.171}, "sites": [["Ba", "1a", 0, 0, 0], ["Ba", "2d", "1/3", "2/3", 0.3636], ["Cr", "2d", "1/3", "2/3", 0.7588], ["H", "6i", 0.1877, 0.8123, 0.6435], ["H", "6i", 0.4859, 0.5141, 0.8611]], "relaxed_in": "r²SCAN", "before_relaxation": {"source": "a guess, made by putting other elements into another crystal's structure, and relaxing or resizing it with learned potentials", "space_group": "P-3m1", "cell": {"a": 5.512, "c": 9.165}, "sites": [["Ba", "1a", 0, 0, 0], ["Ba", "2d", "1/3", "2/3", 0.3637], ["Cr", "2d", "1/3", "2/3", 0.7584], ["H", "6i", 0.19, 0.81, 0.6432], ["H", "6i", 0.4861, 0.5139, 0.8582]]}}, "values": {"formation_energy_eV_per_atom": -0.433, "energy_above_hull_meV_per_atom": 11, "cohesive_energy_eV_per_atom": 2.85, "band_gap_eV": 2.93, "gap_is_direct": false, "least_direct_gap_eV": 2.97, "density_g_per_cm3": 3.72, "volume_Å3_per_atom": 13.86, "magnetic_order": "antiferromagnetic", "kind_of_order_is_decided_in_this_method": true, "net_moment_μB_per_formula_unit": 0.0, "dimensions_of_bonding": 3, "is_polar": false, "nearest_neighbours_Å": {"Cr–H": 1.72, "Ba–H": 2.68}, "neighbours": {"Ba1": "12 H at 3.01 Å", "Ba2": "12 H (3 at 2.68, 6 at 2.73 and 3 at 2.91 Å) [BaH₁₂ cuboctahedron]", "Cr": "6 H (3 at 1.72 and 3 at 1.73 Å) [CrH₆ octahedron, angles 87 to 93°]", "H1": "1 Cr at 1.73 Å and 3 Ba (2 at 2.73 and 1 at 2.91 Å)", "H2": "1 Cr at 1.72 Å and 3 Ba (1 at 2.68 and 2 at 3.01 Å)"}, "shortest_distances_of_other_pairs_Å": {"Ba–Cr": 3.34}, "lowest_mixture_of_other_formulas": [{"formula": "Ba2CrH7", "space_group": "C2/c", "share_of_atoms": 0.588, "formation_energy_eV_per_atom": -0.486, "structure_is_by_analogy": true}, {"formula": "BaCrH5", "space_group": "Pnma", "share_of_atoms": 0.412, "formation_energy_eV_per_atom": -0.383, "structure_is_by_analogy": true}], "energy_above_that_mixture_meV_per_atom": 11}, "notes_on_the_results": {"notes": ["Through its 12 H, Ba1 shares edges with 12 Ba and 6 Cr. Through its 12 H, Ba2 shares faces with 3 Ba and 4 Cr, edges with 3 Ba, and corners with 6 Ba. Through its 6 H, Cr shares faces with 4 Ba, and edges with 3 Ba.", "The relaxed crystal is itself among the listed phases, one built by analogy with a form of Ba₃Ir₂H₁₂.", "Without a U, the gap in r²SCAN of a compound with moments on an open d shell can be several times too narrow."]}, "run_times": {"relaxation_and_ground_state": ["The learned potential PET-OMat, first guess at the structure, which DFT may not use (17 atoms): 7 s on 4 vCPUs (AMD EPYC).", "r²SCAN single point, 5 runs (17 atoms): from 9 s (75 k-points, light settings) to 20 s (75 k-points, spin-polarised, light settings) on 4 vCPUs (Intel Xeon), summing to 73 s.", "r²SCAN single point, 8 runs (spin-polarised): from 7 s (34 atoms, 36 k-points, light settings) to 20 s (34 atoms, 98 k-points) on 16 vCPUs (Intel Xeon), summing to 95 s.", "r²SCAN relaxation (17 atoms, 75 k-points, spin-polarised, 5 steps): 9 s on 16 vCPUs (Intel Xeon).", "r²SCAN single point with band energies, 2 runs (34 atoms, 98 k-points, spin-polarised): 27 s (bands at 35 k-points) and 49 s (bands at 33 k-points) on 16 vCPUs (Intel Xeon).", "Together these used 53 vCPU-minutes."]}}